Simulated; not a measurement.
{"material": "amorphous SiO₂/largely crystalline HfO₂ with an oxide layer of 75% Al and 25% Hg", "family": "dipole layers between amorphous silica and largely crystalline hafnia", "design": {"dopant": "Al", "codopant": "Hg", "share": 25}, "added_cations_1e14_per_cm2": {"Al": 5.44, "Hg": 1.81}, "method": "Learned potentials made this structure. NEP89 quenched the two films, and PET-MAD relaxed them, and then, with every mass set to 25 u, melted the middle of the stack at 5000 K, held it at 3200 K for 4.5 ps, cooled it to 1400 K in 9 ps and then to 100 K, and relaxed it. r²SCAN at 500 eV (PAW, Γ point, dipole correction) then relaxed it for up to 12 steps, towards 0.12 eV/Å. Atoms tagged 0 stayed where the potentials put them, and those tagged 2 moved as one body. The undoped stacks' and crystalline oxides' values were calculated beforehand in the DFT code, with the same PAW files. A threshold shift is the vacuum step of a blank, which is the same stack with a layer of HfO₂, less this stack's.", "check_against_measurements": "This method missed its check: for six elements, differences between mean shifts were 0.32 V off, where 0.25 was allowed and predicting no change gives 0.44. That supports a large change's direction, and not its size. The other quantities are unchecked. Measured with Al alone, in other stacks: +40 mV for each 10¹⁴/cm² (Suarez-Segovia et al., IEEE Electron Device Letters), and +0.12 V for 0.56 nm of its oxide (Zheng et al., IEEE Transactions on Electron Devices, 2022). No measured shift was compared for Hg.", "limits": "There is no silicon channel, gate metal or fixed charge, and the layer was put at the interface by hand. The potentials have no explicit long-range electrostatics. PET-MAD's energies favour large dipoles more than r²SCAN's do, so it probably exaggerates differences between layers. The slab's free faces can set its gap. The melt's height is fixed by an assumed volume for each oxide, which the added thickness mostly repeats.", "note": "This is one small glass. Its step scatters from glass to glass by 0.6 to 1.2 V, depending on the layer, so only the mean of many is a prediction. A state's shares are as the DFT code divides it among the atoms, and another division would give other shares.", "zero_of_the_shifts": "The blank only adds HfO₂ to HfO₂, which should shift nothing, yet its vacuum step lies 0.26 ± 0.05 V from that of the stack with no layer, for an unknown cause. So the zero of these shifts is unsure by about that much, and those from the blank were mostly more negative than the measured ones.", "threshold_shift_of_all_cells_V": {"mean": -0.363, "standard_error": 0.088, "cells": 101, "mean_from_the_stack_with_no_layer": -0.082}, "r2SCAN": {"vacuum_step_hafnia_less_silica_eV": -1.394, "slab_gap_eV": 1.703, "highest_filled_state_shares": {"Si": 0.0, "O": 0.95, "Hf": 0.05, "Al": 0.0, "Hg": 0.0}, "lowest_empty_state_shares": {"Si": 0.02, "O": 0.43, "Hf": 0.01, "Al": 0.01, "Hg": 0.54}, "threshold_shift_V": -0.3, "largest_force_left_eV_per_angstrom": 0.884, "dopants": {"Al": {"effective_coordination_number": 4.03, "oxygen_bond_angstrom": 1.767, "share_of_its_oxygens_on_Si": 0.55, "share_of_its_oxygens_on_Hf": 0.45}, "Hg": {"effective_coordination_number": 2.13, "oxygen_bond_angstrom": 2.059, "share_of_its_oxygens_on_Si": 0.5, "share_of_its_oxygens_on_Hf": 0.25}}, "Si_O_Si_bridges": 41, "oxygens_on_one_Si": 14, "O_O_bonds": 0}, "structure_from_the_learned_potentials": {"cell_angstrom": [10.5, 10.5, 29.0], "elements": "Si O O O O O Si O O O O O Si Si O Si O O O Si O O O Si O Si Si Si O O Si Si O Si Si Si O O O Si Si O Si O O Si O O O O O Si O Si O O O O Si O Si O Si O O O O O O O O O O O O O O O Hf Hf O O O O O Hf Hf Hf Hf O O O O O O O Hf O Hf Hf O Hf O Hf Hf O O O O O Hf O O O O O O Hf O O O Hf O O Hf Hf O Hf O O Hf O Hf Hf O Hf O O O O O O Hf Hf Al O Al Al O O Hg O O O Al O Al Hg O O O Al O", "tags": "1101111100111111100001001000011101100010000010000010101010100010111001111112221212212121112122112122222122211121121221121211111222122122111222111111111111111111111", "positions_angstrom": [[0.25, 3.193, 11.397], [1.403, 5.235, 13.253], [5.498, 1.942, 8.02], [5.363, 7.46, 11.684], [0.158, 2.44, 12.818], [3.534, 8.141, 9.876], [2.508, 6.945, 9.604], [10.395, 4.378, 15.195], [8.62, 5.064, 6.921], [3.021, 6.167, 8.227], [4.114, 10.378, 14.486], [9.772, 4.453, 11.171], [4.856, 8.585, 10.69], [3.794, 1.454, 14.312], [3.928, 4.981, 12.525], [0.641, 8.145, 16.027], [7.784, 5.36, 12.567], [2.45, 4.68, 6.018], [6.457, 4.384, 8.25], [3.416, 8.642, 6.482], [3.221, 0.674, 7.66], [8.106, 5.72, 9.601], [1.993, 8.897, 7.278], [6.089, 3.212, 7.198], [0.386, 6.986, 14.942], [8.752, 9.887, 7.543], [2.376, 6.126, 6.712], [6.188, 8.374, 8.033], [5.011, 3.895, 6.195], [3.745, 1.589, 10.119], [2.418, 4.934, 12.03], [3.602, 0.853, 11.573], [9.232, 0.253, 6.243], [8.703, 5.696, 11.168], [0.994, 5.478, 14.786], [0.744, 7.982, 7.804], [3.233, 3.182, 8.013], [9.786, 8.64, 7.715], [1.044, 7.585, 9.318], [7.53, 5.58, 8.037], [8.826, 3.444, 6.822], [0.48, 1.343, 7.861], [0.002, 1.269, 6.301], [3.533, 9.895, 5.451], [2.303, 6.06, 10.882], [3.462, 3.5, 6.414], [7.404, 2.807, 6.35], [4.726, 8.61, 7.415], [8.807, 0.345, 8.862], [3.287, 2.171, 5.507], [6.52, 3.77, 14.366], [3.953, 1.818, 8.562], [0.053, 0.154, 13.927], [2.821, 0.724, 6.054], [2.038, 0.605, 12.033], [9.991, 2.781, 5.894], [4.24, 1.769, 12.753], [9.069, 2.975, 8.364], [7.056, 5.222, 14.023], [6.768, 6.92, 7.614], [9.789, 1.638, 8.921], [0.836, 6.633, 6.874], [1.089, 1.182, 13.275], [7.237, 9.408, 7.369], [4.484, 9.996, 11.403], [10.378, 2.0, 10.347], [1.817, 3.615, 11.266], [3.229, 7.18, 5.801], [1.272, 0.677, 5.54], [9.277, 7.165, 11.443], [6.487, 1.712, 19.206], [6.072, 8.744, 9.596], [0.92, 7.564, 17.55], [9.318, 3.894, 17.755], [9.33, 1.88, 19.888], [10.367, 5.261, 23.5], [2.31, 5.266, 23.539], [7.878, 3.518, 21.731], [2.621, 1.703, 18.33], [1.162, 0.011, 23.119], [8.929, 10.475, 18.178], [10.404, 3.51, 21.542], [2.311, 8.76, 23.539], [8.962, 6.913, 18.017], [5.112, 5.272, 23.48], [10.486, 0.11, 19.454], [3.742, 8.765, 22.004], [0.044, 3.571, 19.43], [2.9, 5.136, 17.671], [3.982, 8.747, 19.838], [5.113, 1.772, 23.482], [1.233, 8.747, 19.724], [10.404, 7.012, 21.543], [5.153, 7.017, 21.522], [1.321, 3.18, 17.556], [6.518, 10.189, 17.663], [8.995, 5.268, 22.027], [3.615, 7.039, 18.01], [8.994, 1.768, 22.026], [1.162, 7.013, 23.121], [7.88, 7.02, 21.731], [6.403, 0.02, 23.114], [5.112, 8.77, 23.478], [2.543, 8.87, 18.204], [1.164, 3.512, 23.121], [2.624, 0.012, 21.721], [5.152, 3.516, 21.526], [1.328, 0.114, 17.938], [2.142, 8.857, 15.943], [4.887, 5.195, 16.441], [6.404, 3.519, 23.114], [1.317, 5.328, 19.07], [6.469, 7.114, 17.593], [7.552, 5.27, 23.544], [4.023, 1.717, 19.917], [2.626, 3.516, 21.724], [10.367, 8.769, 23.498], [7.866, 8.696, 18.282], [6.56, 5.13, 19.212], [2.314, 1.762, 23.538], [6.488, 8.655, 19.706], [6.404, 7.02, 23.111], [9.383, 5.248, 19.979], [3.306, 7.634, 13.6], [5.2, 6.95, 19.339], [7.818, 5.278, 17.613], [3.827, 0.029, 17.974], [3.744, 1.765, 22.007], [7.555, 1.772, 23.549], [7.876, 0.022, 21.732], [5.406, 3.432, 19.364], [7.552, 8.771, 23.544], [3.742, 5.267, 22.006], [5.333, 10.463, 19.338], [2.624, 7.015, 21.719], [8.994, 8.771, 22.025], [9.215, 8.705, 19.892], [1.317, 1.861, 19.806], [4.087, 5.237, 19.855], [5.151, 0.018, 21.525], [10.372, 1.762, 23.495], [10.402, 0.009, 21.54], [0.03, 6.971, 19.373], [7.685, 1.358, 17.325], [5.726, 6.691, 15.922], [7.753, 0.477, 15.493], [9.525, 0.21, 15.329], [10.407, 3.24, 16.46], [5.822, 6.325, 14.075], [2.196, 5.361, 15.879], [8.044, 8.376, 12.621], [9.67, 1.686, 16.332], [3.901, 3.362, 18.005], [4.471, 2.312, 15.469], [5.529, 3.634, 15.813], [6.715, 3.289, 17.156], [4.49, 6.596, 12.928], [6.441, 9.518, 14.339], [2.164, 1.691, 14.409], [9.866, 9.126, 16.039], [7.549, 5.786, 15.592], [3.556, 8.748, 14.86], [5.015, 8.266, 15.72]]}, "structure_after_r2SCAN": {"cell_angstrom": [10.5, 10.5, 29.0], "elements": "Si O O O O O Si O O O O O Si Si O Si O O O Si O O O Si O Si Si Si O O Si Si O Si Si Si O O O Si Si O Si O O Si O O O O O Si O Si O O O O Si O Si O Si O O O O O O O O O O O O O O O Hf Hf O O O O O Hf Hf Hf Hf O O O O O O O Hf O Hf Hf O Hf O Hf Hf O O O O O Hf O O O O O O Hf O O O Hf O O Hf Hf O Hf O O Hf O Hf Hf O Hf O O O O O O Hf Hf Al O Al Al O O Hg O O O Al O Al Hg O O O Al O", "tags": "1101111100111111100001001000011101100010000010000010101010100010111001111112221212212121112122112122222122211121121221121211111222122122111222111111111111111111111", "positions_angstrom": [[0.419, 2.988, 11.345], [1.858, 4.73, 13.134], [5.498, 1.942, 8.02], [5.619, 7.572, 11.868], [0.362, 2.267, 12.789], [3.648, 7.8, 10.127], [2.474, 6.83, 9.627], [10.762, 3.953, 15.067], [8.62, 5.064, 6.921], [3.021, 6.167, 8.227], [4.242, 10.003, 14.28], [10.024, 4.311, 11.09], [4.933, 8.52, 10.718], [3.882, 1.068, 14.251], [4.178, 4.829, 11.889], [1.005, 7.65, 15.812], [7.814, 4.838, 12.298], [2.45, 4.68, 6.018], [6.457, 4.384, 8.25], [3.416, 8.642, 6.482], [3.221, 0.674, 7.66], [8.195, 5.669, 9.589], [1.993, 8.897, 7.278], [6.089, 3.212, 7.198], [0.759, 6.507, 14.719], [8.752, 9.887, 7.543], [2.376, 6.126, 6.712], [6.188, 8.374, 8.033], [5.011, 3.895, 6.195], [3.867, 1.575, 10.117], [2.603, 4.657, 11.729], [3.69, 0.786, 11.505], [9.232, 0.253, 6.243], [8.838, 5.411, 11.093], [1.392, 5.014, 14.64], [0.744, 7.982, 7.804], [3.233, 3.182, 8.013], [9.786, 8.64, 7.715], [1.1, 7.633, 9.332], [7.53, 5.58, 8.037], [8.826, 3.444, 6.822], [0.48, 1.343, 7.861], [0.002, 1.269, 6.301], [3.533, 9.895, 5.451], [2.094, 5.804, 10.753], [3.462, 3.5, 6.414], [7.404, 2.807, 6.35], [4.726, 8.61, 7.415], [8.807, 0.345, 8.862], [3.287, 2.171, 5.507], [6.659, 3.196, 14.167], [3.953, 1.818, 8.562], [0.192, -0.21, 13.618], [2.821, 0.724, 6.054], [2.143, 0.448, 11.873], [9.991, 2.781, 5.894], [4.291, 1.612, 12.76], [9.069, 2.975, 8.364], [7.193, 4.639, 13.79], [6.768, 6.92, 7.614], [9.789, 1.638, 8.921], [0.836, 6.633, 6.874], [1.206, 0.917, 13.142], [7.237, 9.408, 7.369], [4.573, 9.941, 11.323], [10.359, 1.83, 10.374], [1.98, 3.316, 11.034], [3.229, 7.18, 5.801], [1.272, 0.677, 5.54], [9.359, 6.857, 11.671], [7.034, 1.231, 19.077], [6.12, 8.631, 9.618], [1.311, 7.081, 17.322], [9.683, 3.271, 17.504], [9.768, 1.344, 19.442], [10.902, 4.707, 23.219], [2.845, 4.712, 23.258], [8.413, 2.964, 21.45], [3.134, 1.168, 18.052], [1.697, -0.543, 22.839], [9.496, 9.867, 17.918], [10.939, 2.956, 21.262], [2.846, 8.206, 23.259], [9.399, 6.318, 17.732], [5.646, 4.718, 23.2], [11.061, -0.47, 19.182], [4.277, 8.211, 21.724], [0.545, 3.029, 19.163], [3.376, 4.621, 17.48], [4.5, 8.219, 19.554], [5.648, 1.218, 23.202], [1.764, 8.23, 19.471], [10.939, 6.458, 21.262], [5.688, 6.463, 21.242], [1.767, 2.654, 17.323], [7.089, 9.787, 17.48], [9.53, 4.714, 21.746], [4.107, 6.542, 17.712], [9.529, 1.214, 21.746], [1.697, 6.459, 22.841], [8.415, 6.466, 21.451], [6.938, -0.534, 22.834], [5.646, 8.216, 23.198], [3.029, 8.343, 17.943], [1.698, 2.958, 22.841], [3.159, -0.542, 21.441], [5.686, 2.962, 21.246], [1.845, -0.412, 17.65], [2.483, 8.381, 15.711], [5.296, 4.668, 16.256], [6.939, 2.965, 22.834], [1.81, 4.802, 18.832], [6.891, 6.678, 17.232], [8.086, 4.716, 23.263], [4.543, 1.164, 19.621], [3.161, 2.962, 21.444], [10.902, 8.214, 23.218], [8.403, 8.143, 18.028], [7.051, 4.664, 18.884], [2.848, 1.208, 23.258], [7.003, 8.112, 19.419], [6.939, 6.466, 22.831], [9.898, 4.687, 19.698], [3.449, 7.206, 13.343], [5.699, 6.451, 19.067], [8.245, 4.74, 17.264], [4.35, -0.522, 17.691], [4.278, 1.211, 21.727], [8.089, 1.218, 23.268], [8.411, -0.532, 21.452], [5.912, 2.934, 19.115], [8.086, 8.217, 23.264], [4.277, 4.713, 21.726], [5.83, 9.94, 19.099], [3.158, 6.461, 21.439], [9.529, 8.217, 21.745], [9.73, 8.111, 19.61], [1.816, 1.302, 19.534], [4.597, 4.721, 19.559], [5.686, -0.536, 21.245], [10.906, 1.208, 23.215], [10.937, -0.546, 21.259], [0.495, 6.404, 19.125], [8.38, 0.994, 17.518], [6.05, 6.175, 15.696], [8.169, 0.088, 15.286], [9.902, -0.277, 15.146], [10.876, 2.716, 16.22], [5.977, 5.78, 13.844], [2.598, 4.904, 15.713], [7.68, 7.825, 12.334], [10.135, 1.165, 16.145], [4.37, 2.852, 17.796], [4.601, 1.819, 15.462], [5.824, 3.031, 15.715], [7.1, 2.734, 16.968], [4.692, 6.243, 12.716], [6.734, 9.246, 15.119], [2.248, 1.284, 14.374], [10.21, 8.608, 15.778], [7.826, 5.241, 15.246], [3.777, 8.349, 14.542], [5.312, 7.788, 15.339]]}, "run_times": ["melt and quench of 2 cells with the learned potential PET-MAD, 64 runs (163 atoms): 2,232 to 5,127 s each on 4 vCPUs (AMD EPYC, Intel Xeon).", "r²SCAN relaxation, 123 runs (163 atoms): 96 to 1,731 s each on 16 vCPUs (AMD EPYC, Intel Xeon).", "HSE06 single point, 3 runs (163 atoms): 412 to 767 s each on 16 vCPUs (AMD EPYC, Intel Xeon)."]}